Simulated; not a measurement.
{"formula": "MgAu2", "space_group": "Cmcm", "property": "Bader charges", "method": {"name": "r²SCAN, with Bader's analysis of the density", "program": "our DFT code", "known_error": "In our tests on over 100 crystals, our DFT code's and VASP's mean charges of an element differed by 0.01 e in the median, and by about 0.3 e at most, in perchlorates, where our DFT code's match a calculation with all the electrons."}, "notes": ["A Bader charge is not an oxidation state: in a salt it's usually smaller, and in an alloy it also counts how the atoms share the space.", "Our own script averages the atoms' charges, and gives any maximum of the density on a bond between two like atoms of a non-metal or metalloid to those atoms.", "Electrons between the atoms, as in an electride, count as an atom's unless the density has a maximum there.", "The values leave out spin–orbit coupling."], "values": {"mean_charges_e": {"Mg": 1.64, "Au": -0.82}, "mean_basin_volumes_Å3": {"Mg": 5.6, "Au": 23.4}}, "structure": {"cell": {"a": 8.827, "b": 4.919, "c": 4.834}, "sites": [["Mg", "4c", 0, 0.212, 0.25], ["Au", "8g", 0.1615, 0.7065, 0.25]], "relaxed_in": "r²SCAN", "starting_structure": "a calculated one from the Alexandria database"}, "ground_state": {"method": "r²SCAN", "program": "our DFT code", "energy_above_hull_meV_per_atom": 5, "magnetic_order": "none"}, "run_times": {"this_property": ["Our DFT code, r²SCAN single point with Bader charges (6 atoms, 800 k-points): 32 s on 4 vCPUs (Intel Xeon)."]}}